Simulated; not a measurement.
{"formula": "La3YSc4O12", "space_group": "Pm", "property": "Seebeck coefficient against doping and temperature", "of": {"carriers": "electrons"}, "method": {"name": "Boltzmann equation at a constant relaxation time, on r²SCAN's bands with spin–orbit coupling", "program": "The DFT code and BoltzTraP2 26.3.1", "known_error": "In our only tests with gaps over 1 eV in r²SCAN, on three oxides and TiCoSb, whose gaps reach 2.2 eV, it fell short of all 14 measured coefficients, typically by a third. Our checks add no k-points between the lines that a note describes, so a value can occasionally be off by several times what they show, above all where many bands cross near an edge, as in a supercell."}, "notes": ["Each mass is that of one parabolic band with as many electrons and the same conductivity or Seebeck coefficient.", "The values without an axis are for grains of all orientations side by side. In so low a symmetry the axes are the conductivity's principal ones, which are found anew at each doping and temperature.", "While one sign of carrier conducts, the coefficient depends on how the relaxation time changes with energy, and not on its length. The second set of values has scattering in proportion to the density of states, which in doped crystals missed measurements by more, nearly always falling short, and sometimes had the wrong sign.", "The highest power factor is sought among the dopings of 10¹⁷ to 10²¹ per cm³ that give the coefficient the carriers' own sign, and leave the Fermi level within 0.5 eV of the gap.", "Doping only moves the Fermi level in the static crystal's bands, which is crude at 10²¹ per cm³. Phonon drag and polarons are left out, and whether the crystal can be so doped or so heated isn't calculated.", "The remaining notes are on the crystal's structure and ground state.", "The gap in r²SCAN is typically 20 to 30% too narrow, by our tests."], "structure": {"cell": {"a": 5.615, "b": 8.053, "c": 5.783, "beta": 90.09}, "sites": [["La", "1a", 0, 0, 0], ["La", "1a", 0.4758, 0, 0.4926], ["La", "1b", 0.4996, 0.5, 0.5888], ["Y", "1b", 0.9705, 0.5, 0.101], ["Sc", "2c", 0.4875, 0.2546, 0.0416], ["Sc", "2c", 0.9912, 0.2534, 0.5444], ["O", "1a", 0.5857, 0, 0.07], ["O", "1a", 0.8922, 0, 0.5778], ["O", "1b", 0.0897, 0.5, 0.4876], ["O", "1b", 0.3607, 0.5, 0.008], ["O", "2c", 0.1942, 0.1965, 0.2468], ["O", "2c", 0.2945, 0.2012, 0.7395], ["O", "2c", 0.6984, 0.308, 0.3333], ["O", "2c", 0.7962, 0.3144, 0.8484]], "relaxed_in": "r²SCAN", "starting_structure": "a calculated one from the Materials Project"}, "values": {"net_doping_per_cm3": [1e+18, 1e+19, 1e+20, 1e+21], "seebeck_coefficient_microvolt_per_K": {"300 K": [-566, -370, -186, -69], "600 K": [-673, -475, -282, -119], "900 K": [-733, -535, -338, -157]}, "seebeck_coefficient_with_scattering_by_density_of_states_microvolt_per_K": {"300 K": [-507, -310, -128, -16], "600 K": [-598, -400, -207, -49], "900 K": [-657, -459, -263, -84]}, "seebeck_coefficient_by_axis_microvolt_per_K": {"best conducting": {"300 K": [-564, -368, -184, -70], "600 K": [-673, -475, -282, -119], "900 K": [-732, -534, -338, -155]}, "second": {"300 K": [-571, -374, -190, -71], "600 K": [-676, -478, -284, -116], "900 K": [-728, -530, -333, -147]}, "third": {"300 K": [-558, -362, -176, -52], "600 K": [-665, -467, -275, -131], "900 K": [-751, -553, -359, -197]}}, "conductivity_over_relaxation_time_1e18_per_ohm_m_s": {"300 K": [0.017, 0.17, 1.6, 13], "600 K": [0.014, 0.14, 1.4, 11], "900 K": [0.011, 0.11, 1.1, 9.0]}, "conductivity_over_relaxation_time_by_axis_1e18_per_ohm_m_s": {"best conducting": {"300 K": [0.023, 0.23, 2.2, 17], "600 K": [0.019, 0.19, 1.8, 15], "900 K": [0.015, 0.15, 1.4, 12]}, "second": {"300 K": [0.021, 0.21, 2.1, 17], "600 K": [0.018, 0.18, 1.8, 15], "900 K": [0.014, 0.14, 1.4, 12]}, "third": {"300 K": [0.0067, 0.067, 0.63, 3.8], "600 K": [0.0051, 0.051, 0.49, 3.6], "900 K": [0.0041, 0.04, 0.4, 3.4]}}, "fermi_level_above_the_conduction_band_bottom_eV": {"300 K": [-0.1, -0.04, 0.03, 0.16], "600 K": [-0.27, -0.15, -0.03, 0.14], "900 K": [-0.48, -0.3, -0.11, 0.09]}, "conductivity_mass_in_electron_masses": {"300 K": [1.6, 1.7, 1.7, 2.2], "600 K": [2.0, 2.0, 2.1, 2.5], "900 K": [2.6, 2.6, 2.6, 3.1]}, "seebeck_mass_in_electron_masses": {"300 K": [1.8, 1.8, 1.8, 2.3], "600 K": [2.0, 2.0, 2.0, 2.2], "900 K": [2.1, 2.1, 2.1, 2.2]}, "highest_power_factor_over_relaxation_time_1e10_W_per_m_K2_s": {"300 K": 6.3, "600 K": 16, "900 K": 22}, "doping_at_that_power_factor_per_cm3": {"300 K": 3e+20, "600 K": 6e+20, "900 K": 8e+20}, "seebeck_coefficient_at_that_power_factor_microvolt_per_K": {"300 K": -112, "600 K": -150, "900 K": -174}, "gap_of_these_bands_eV": 4.58}, "ground_state": {"method": "r²SCAN", "program": "dft", "energy_above_hull_meV_per_atom": 13, "magnetic_order": "none"}, "notes_on_the_results": {"notes": ["The bands have a gap of 4.58 eV, against a gap of 4.60 eV without spin–orbit coupling. r²SCAN puts empty f bands too low and filled ones too high, so these results would be unreliable if the narrow f bands of La lay near a band edge, which this calculation doesn't tell.", "Within 0.3 eV of their bottom, the conduction bands have minima at Γ (one valley) and at Γ (one valley, 0.28 eV higher).", "The sums count the calculated bands' states within 1.2 eV of the band edges, with BoltzTraP2's limit on the Fermi function's argument (fd._FD_XMAX) set to 60. For the second set, our script finds the mean squared velocity at each energy in bins of 0.005 meV, on up to eight randomly shifted k-meshes.", "BoltzTraP2 interpolated the bands from 596 k-points that symmetry leaves distinct, and misses further points near the edges by about 1 meV. The crystal's lattice planes lie up to 8.1 Å apart, so each k-point near a band edge was put on a line of 12 across the zone, at right angles to those planes. As a check, the sums were repeated with lines of half as many, and with a Fourier series that is smoother from one line to the next, each time with other random shifts. That changes the given tables of Seebeck coefficients and conductivities by 1% or less, with a coefficient's size taken as at least 86 μV/K and at most 500."]}, "run_times": {"this_property": ["r²SCAN+SOC single point with band energies, 3 runs (20 atoms, 36 k-points): from 25 s (bands at 14 k-points) to 88 s (bands at 52 k-points) on 16 vCPUs, summing to 3.1 min.", "r²SCAN+SOC single point with band energies, 3 runs (20 atoms, 36 k-points): from 1.8 min (bands at 153 k-points) to 2.4 min (bands at 152 k-points) on 16 vCPUs (Intel Xeon), summing to 6.3 min.", "BoltzTraP2, band interpolation and Boltzmann transport, 3 runs (20 atoms, 54 bands): from 2.1 min to 3.4 min (both of those: 596 irreducible k-points) on 4 vCPUs, summing to 8.3 min.", "BoltzTraP2, band interpolation and search for valleys (20 atoms, 54 bands, 145 irreducible k-points): 3 s on 4 vCPUs (Intel Xeon).", "Together these used 3.1 vCPU-hours."]}}